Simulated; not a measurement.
{"formula": "CsCu3TiS4", "space_group": "P2_1/m", "property": "relaxed structure and formation energy", "method": {"name": "r²SCAN", "program": "dft", "known_error": "On compounds other than oxides and halides in our tests, it missed measured formation enthalpies by 0.06 eV per atom and volumes by 1.6% on average. Its competing phases and elements may have used any of our builds. Put on one zero, their energies agreed within 0.13 meV per atom in nine of ten, but about one magnetic run in fifty ended in another state."}, "notes": ["A learned potential took the relaxation's first steps, and DFT finished it. No distortion of lower symmetry was looked for, except any that an order of spins or orbitals brings, so the crystal may be unstable against one.", "The hull is built from a list of measured and predicted phases of these elements, in the same method. Most of those were relaxed by a learned potential and then loosely by DFT, which in a few left the potential's cell as it was.", "In our tests the cohesive energies of 22 transition metals missed by 0.4 eV per atom on average, and a compound carries its elements' errors in proportion.", "A label such as Cu1 counts that element's sites, in the structure's order.", "The formation energy is relative to bcc Cs, fcc Cu, ω-Ti (lower in r²SCAN than its usual form) and orthorhombic S₈.", "r²SCAN puts Cu's and Ag's filled d levels too high, so such a compound's gap is typically 0.6 to 1.1 eV too narrow, and can close."], "structure": {"cell": {"a": 5.561, "b": 7.524, "c": 10.069, "beta": 105.68}, "sites": [["Cs", "2e", 0.2005, 0.25, 0.3743], ["Cu", "2e", 0.6471, 0.25, 0.7972], ["Cu", "4f", 0.2697, 0.5054, 0.004], ["Ti", "2e", 0.1461, 0.25, 0.7949], ["S", "2e", 0.0161, 0.25, 0.9964], ["S", "2e", 0.8127, 0.25, 0.6136], ["S", "4f", 0.3902, 0.0028, 0.7997]], "relaxed_in": "r²SCAN", "before_relaxation": {"source": "a calculated one from the Open Quantum Materials Database", "space_group": "P2_1/m", "cell": {"a": 5.593, "b": 7.54, "c": 9.99, "beta": 106.12}, "sites": [["Cs", "2e", 0.2006, 0.25, 0.3774], ["Cu", "2e", 0.6448, 0.25, 0.7926], ["Cu", "4f", 0.2703, 0.5073, 0.0031], ["Ti", "2e", 0.1452, 0.25, 0.7932], ["S", "2e", 0.018, 0.25, 0.9977], ["S", "2e", 0.8113, 0.25, 0.6082], ["S", "4f", 0.3883, 0.0016, 0.7956]]}}, "values": {"formation_energy_eV_per_atom": -0.997, "energy_above_hull_meV_per_atom": 9, "cohesive_energy_eV_per_atom": 4.2, "band_gap_eV": 1.71, "gap_is_direct": false, "least_direct_gap_eV": 1.89, "density_g_per_cm3": 4.09, "volume_Å3_per_atom": 22.54, "magnetic_order": "none", "dimensions_of_bonding": 3, "is_polar": false, "nearest_neighbours_Å": {"Ti–S": 2.22, "Cu–S": 2.28, "Cs–S": 3.6}, "neighbours": {"Cs": "9 S at 3.60 to 3.79 Å [2 more S at 4.53 Å]", "Cu1": "4 S (1 at 2.28, 2 at 2.35 and 1 at 2.45 Å), 2 Cu at 2.67 Å and 2 Ti at 2.78 Å [CuS₄ tetrahedron, angles 103 to 113°]", "Cu2": "4 S at 2.33 to 2.43 Å, 3 Cu (1 at 2.59, 1 at 2.67 and 1 at 2.98 Å) and 1 Ti at 2.80 Å [CuS₄ tetrahedron, angles 103 to 113°]", "Ti": "4 S (1 at 2.22, 2 at 2.30 and 1 at 2.33 Å) and 4 Cu (2 at 2.78 and 2 at 2.80 Å) [TiS₄ tetrahedron]", "S1": "1 Ti at 2.33 Å, 5 Cu (2 at 2.37, 2 at 2.43 and 1 at 2.45 Å) and 1 Cs at 3.66 Å", "S2": "1 Ti at 2.22 Å, 1 Cu at 2.28 Å (Ti–S–Cu 76°) and 4 Cs (1 at 3.60, 1 at 3.64 and 2 at 3.77 Å)", "S3": "1 Ti at 2.30 Å, 3 Cu (1 at 2.33, 1 at 2.34 and 1 at 2.35 Å) and 2 Cs at 3.75 and 3.79 Å"}, "lowest_mixture_of_other_formulas": [{"formula": "Cu4TiS4", "space_group": "I-42m", "share_of_atoms": 0.5, "formation_energy_eV_per_atom": -0.729, "structure_is_from": "the Materials Project"}, {"formula": "Cs2Cu2TiS4", "space_group": "P4_2/mcm", "share_of_atoms": 0.5, "formation_energy_eV_per_atom": -1.254, "structure_is_from": "OQMD"}], "energy_above_that_mixture_meV_per_atom": -6}, "notes_on_the_results": {"notes": ["Through its 4 S, Cu1 shares edges with 2 Cu and 2 Ti, and corners with 4 Cu (Cu–S–Cu 111 to 113°). Through its 4 S, Cu2 shares edges with 3 Cu and 1 Ti, and corners with 6 Cu (Cu–S–Cu 98 to 175°) and 2 Ti. Through its 4 S, Ti shares edges with 4 Cu, and corners with 4 Cu. That count leaves out Cs.", "The crystal lies 9 meV per atom above another structure of this formula, one from our own calculations in space group Pma2. That structure has a formation energy of −1.006 eV per atom and 24.9 Å³ per atom, and is listed with 18 atoms in its primitive cell. On its own mesh of k-points, that structure's gap is 1.3 eV in r²SCAN.", "The relaxed crystal is itself among the listed phases, one from OQMD.", "No moments survive from a start with parallel spins.", "The band gap is indirect, from a point near k = (0.4, 0, 0.22) to Γ. The least direct gap lies at a point near k = (0.4, 0, 0.22). Here k is in the reciprocal axes of the conventional cell."]}, "run_times": {"relaxation_and_ground_state": ["The learned potential PET-MAD, first guess at the structure, which DFT may not use (18 atoms): 20 s on 4 vCPUs (AMD EPYC).", "r²SCAN single point (18 atoms, 24 k-points, spin-polarised): 25 s on 4 vCPUs (Intel Xeon).", "r²SCAN single point (18 atoms, 96 k-points): 13 s on 16 vCPUs (Intel Xeon).", "r²SCAN relaxation (18 atoms, 24 k-points, 5 steps): 8 s on 16 vCPUs (Intel Xeon).", "r²SCAN single point with band energies, 2 runs (18 atoms, 24 k-points): 13 s (bands at 26 k-points) and 21 s (bands at 82 k-points) on 16 vCPUs (Intel Xeon).", "r²SCAN single point with band energies, 2 runs (18 atoms, 24 k-points): 28 s (bands at 10 k-points) and 43 s (bands at 20 k-points) on 4 vCPUs (Intel Xeon).", "Together these used 22 vCPU-minutes."]}}